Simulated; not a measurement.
{"formula": "ZrPd7Ge2", "space_group": "I4/mmm", "property": "electric field gradients and quadrupole couplings", "method": {"name": "r²SCAN", "program": "our DFT code", "known_error": "In our tests on 74 crystals, 83 quadrupole couplings of various elements lay typically 10% from the measured ones, and within 25% four times in five, though small ones can be far off."}, "notes": ["The gradients are for atoms at rest. Vzz is the tensor's principal value of largest size. A coupling is the size of eQVzz/h, for the isotope's tabulated quadrupole moment Q (Stone, IAEA, INDC(NDS)-0833, 2021). A site's number counts its element's sites in the structure's order."], "caution": "Some of these results are doubtful; see the notes after them.", "values": {"sites": {"Zr": {"Vzz_1e21_V_per_m2": -0.98, "asymmetry": 0.0, "isotope": "91Zr", "quadrupole_coupling_size_MHz": 4.16, "highest_NQR_line_MHz": 1.25}, "Pd1": {"Vzz_1e21_V_per_m2": -9.87, "asymmetry": 0.0, "isotope": "105Pd", "quadrupole_coupling_size_MHz": 158, "highest_NQR_line_MHz": 47.3}, "Pd2": {"Vzz_1e21_V_per_m2": 1.36, "asymmetry": 0.0, "isotope": "105Pd", "quadrupole_coupling_size_MHz": 21.7, "highest_NQR_line_MHz": 6.5}, "Pd3": {"Vzz_1e21_V_per_m2": -3.55, "asymmetry": 0.18, "isotope": "105Pd", "quadrupole_coupling_size_MHz": 56.7, "highest_NQR_line_MHz": 16.9}, "Ge": {"Vzz_1e21_V_per_m2": -0.43, "asymmetry": 0.0, "Vzz_axis": "along c", "isotope": "73Ge", "quadrupole_coupling_size_MHz": 2.01, "highest_NQR_line_MHz": 0.336}}}, "structure": {"cell": {"a": 4.017, "c": 20.123}, "sites": [["Zr", "2a", 0, 0, 0], ["Pd", "2b", 0, 0, 0.5], ["Pd", "4d", 0, 0.5, 0.25], ["Pd", "8g", 0, 0.5, 0.0997], ["Ge", "4e", 0, 0, 0.3259]], "relaxed_in": "r²SCAN", "starting_structure": "a calculated one from the Alexandria database"}, "ground_state": {"method": "r²SCAN", "program": "our DFT code", "energy_above_hull_meV_per_atom": 27, "magnetic_order": "none"}, "notes_on_the_results": {"notes": ["By Löwdin's projections, Ge's p orbital along the axis of Vzz holds 0.97 electrons, and the two across it 0.95 each on average. These counts move charge from anions to cations, so they compare only between sites with like neighbours, and to about 0.03 electron. In our tests an imbalance of under 0.2 electron followed the gradient poorly.", "The gradient at Pd1, Pd2 and Pd3 is what is left of large parts that cancel. In our repeats of gradients over 0.3 × 10²¹ V/m² that passed our other checks, our DFT code's and VASP's sizes differed by over a quarter at 3 of 36 sites of Pd and 12 of 55 of Pt.", "At Zr, Pd1, Pd2 and Pd3, a coarser mesh of k-points may change the gradient by up to a quarter, or by 0.04 × 10²¹ V/m² where it is small."]}, "run_times": {"this_property": ["Our DFT code, r²SCAN single point with electric field gradients (10 atoms, 2,700 k-points): 19 s on 16 vCPUs (AMD EPYC).", "Our DFT code, r²SCAN single point with electric field gradients (10 atoms, 1,152 k-points): 29 s on 4 vCPUs (AMD EPYC).", "Our DFT code, r²SCAN single point (10 atoms, 576 k-points): 23 s on 4 vCPUs (AMD EPYC).", "Together these used 8.5 vCPU-minutes."]}}